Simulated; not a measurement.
{"formula": "AgInTeSe", "space_group": "Cc", "property": "lattice thermal conductivity", "of": {"temperature_K": 300}, "method": {"name": "the phonons' Boltzmann equation with three-phonon, four-phonon and isotope scattering, and wave-like tunnelling between branches, on forces from r²SCAN+rVV10", "program": "The DFT code, phono3py 4.13 and FourPhonon 1.3, with our own scripts for the force constants", "known_error": "In our test of r²SCAN near 300 K on 7 crystals with such strongly damped phonons, it was typically a factor of 1.4 from the measured value, and mostly too low."}, "notes": ["Te and Se are ordered here on sites with like surroundings, over which a real sample may mix them at random. The conductivity is the ordered model's. Scattering by disorder is left out, so the disordered alloy's may be several times lower, above all where it mixes unlike masses.", "The conductivity is a mean over directions, for the perfect lattice as it is at 0 K, whether or not that survives to this temperature.", "The force constants were fitted to the forces in 178 randomly displaced supercells, with Born charges found by perturbation theory with r²SCAN.", "The strongest bonds set the cubic forces' share, which says little of a loosely held atom.", "The carriers' medians are weighted by the heat that each mode carries, and that of the free path needn't be the product of the other two. These medians follow whichever modes still carry the heat, so more scattering can raise them.", "Branches are counted from the lowest at each wavevector.", "The phonons' mesh has 1,458 wavevectors, and a listed mode's share of the heat is that of all its equivalent wavevectors together. The modes nearest Γ also stand for the longer waves that the mesh misses, so their shares, and those of the lowest frequencies, depend on the mesh. The four-phonon rates are sampled at random, so the lifetime and share of a mode that is scattered mostly that way can be far off.", "Tunnelling between branches is in the conductivity, and is left out of the shares of the heat and of the medians.", "Wavevectors q are in the reciprocal axes of the conventional cell.", "The values leave out spin–orbit coupling.", "The remaining notes are on the crystal's structure and ground state.", "r²SCAN+rVV10 puts Cu's and Ag's filled d levels too high, so such a compound's gap is typically 0.6 to 1.1 eV too narrow, and can close.", "With spin–orbit coupling a gap in r²SCAN+rVV10 is usually too narrow, so it needn't be nearer the real one than the gap without."], "caution": "Some of these results are doubtful; see the notes after them.", "values": {"conductivity_W_per_m_K": 0.96, "conductivity_by_axis_W_per_m_K": {"a": 0.99, "b": 0.84, "c": 1.1}, "principal_conductivities_W_per_m_K": [0.84, 0.94, 1.1], "isotopically_pure_conductivity_W_per_m_K": 0.96, "conductivity_in_100_nm_grains_W_per_m_K": 0.68, "conductivity_by_axis_within_one_100_nm_grain_W_per_m_K": {"a": 0.67, "b": 0.63, "c": 0.74}, "frequency_below_which_heat_is_carried_in_100_nm_grains_cm-1": {"50%": 31, "90%": 82}, "percent_of_heat_by_the_lowest_three_branches_in_100_nm_grains": 50, "lattice_thermal_diffusivity_mm2_per_s": 0.73, "isochoric_heat_capacity_MJ_per_m3_K": 1.32, "heat_carriers": {"median_free_path_nm": 30, "median_speed_km_per_s": 1.5, "median_lifetime_ps": 18, "percent_of_heat_capacity_that_carries_half_the_heat": 0.55}, "frequency_below_which_heat_is_carried_cm-1": {"50%": 19, "90%": 74}, "percent_of_heat_by_frequency_cm-1": {"0 to 10": 21, "10 to 20": 32, "20 to 30": 11, "30 to 40": 10, "40 to 50": 7, "50 to 60": 3, "60 to 70": 4, "70 to 80": 4, "80 to 90": 4, "over 90": 4}, "percent_of_heat_by_branch": {"1": 30, "2": 27, "3": 8, "4": 3, "5": 7, "6": 5, "7 to 24": 21}, "modes_that_carry_the_most_heat": [{"branch": 1, "at": "q = (1/9, 1/9, −1/9)", "equivalent_wavevectors": 4, "frequency_cm-1": 9, "speed_km_per_s": 1.7, "lifetime_ps": 120, "percent_of_heat": 2.9}, {"branch": 1, "at": "q = (1/9, 1/9, 0)", "equivalent_wavevectors": 4, "frequency_cm-1": 9, "speed_km_per_s": 1.7, "lifetime_ps": 110, "percent_of_heat": 2.7}, {"branch": 2, "at": "q = (1/9, 0, 0)", "equivalent_wavevectors": 2, "frequency_cm-1": 7, "speed_km_per_s": 1.5, "lifetime_ps": 240, "percent_of_heat": 2.7}, {"branch": 2, "at": "q = (1/9, 1/9, −1/9)", "equivalent_wavevectors": 4, "frequency_cm-1": 12, "speed_km_per_s": 1.9, "lifetime_ps": 82, "percent_of_heat": 2.5}, {"branch": 2, "at": "q = (1/9, 0, −1/9)", "equivalent_wavevectors": 2, "frequency_cm-1": 8, "speed_km_per_s": 1.6, "lifetime_ps": 180, "percent_of_heat": 2.4}, {"branch": 2, "at": "q = (0, 1/9, 1/9)", "equivalent_wavevectors": 4, "frequency_cm-1": 11, "speed_km_per_s": 1.9, "lifetime_ps": 79, "percent_of_heat": 2.3}, {"branch": 2, "at": "q = (0, 1/9, 0)", "equivalent_wavevectors": 2, "frequency_cm-1": 8, "speed_km_per_s": 2.0, "lifetime_ps": 130, "percent_of_heat": 2.1}, {"branch": 1, "at": "q = (1/9, 0, −1/9)", "equivalent_wavevectors": 2, "frequency_cm-1": 7, "speed_km_per_s": 1.3, "lifetime_ps": 230, "percent_of_heat": 2.1}], "heat_capacity_weighted_anharmonic_linewidth_percent_of_frequency": 6.6, "cubic_forces_at_classical_thermal_displacements_percent_of_harmonic": 24, "four_phonon_percent_of_heat_carrying_phonons_scattering": 32, "tunnelling_percent_of_conductivity": 10}, "structure": {"cell": {"a": 8.888, "b": 8.899, "c": 7.527, "beta": 125.23}, "sites": [["Ag", "4a", 0, 0.1396, 0], ["In", "4a", 0.0198, 0.383, 0.4984], ["Te", "4a", 0.135, 0.1214, 0.7482], ["Se", "4a", 0.1362, 0.3796, 0.2495]], "relaxed_in": "r²SCAN+rVV10", "starting_structure": "a calculated one from the Open Quantum Materials Database"}, "ground_state": {"method": "r²SCAN+rVV10", "program": "dft", "energy_above_hull_meV_per_atom": 7, "magnetic_order": "none"}, "notes_on_the_results": {"notes": ["The direction of the lowest principal value lies along b.", "The conductivity would be 58% higher without four-phonon scattering, and 1% lower in the relaxation-time approximation.", "Our own correction for the longest sound waves, which phono3py's mesh samples poorly, gives 13% of the conductivity.", "The grains' walls are taken to scatter every phonon. The conductivity in grains includes 0.10 W/(m K) of tunnelling, which was calculated again with the walls' scattering added to the modes' widths. The values by axis within one grain include tunnelling.", "Tunnelling isn't calculated again for the mean values without four-phonon scattering and with one isotope of each element, but is held at 0.10 W/(m K).", "By the fitted force constants, the lowest optical mode at Γ is 24 cm⁻¹, with 58% of its kinetic energy on Ag, 21% on Te and 13% on Se; and the lowest mode of the waves that double the cell, at q = (0, 0, 1/2), is 23 cm⁻¹, with 64% of its kinetic energy on Ag, 25% on Te and 11% on Se. Under 40 cm⁻¹ the fit can be off by tens of cm⁻¹, and can hide a weak instability. A mode can be low because its atoms are heavy, so these shares needn't show which atom is held most loosely.", "At 300 K its phonons are strongly damped. Heat then also shifts their frequencies, which is left out, and can change the value by a third or more.", "A separate calculation of its harmonic spectrum, by frozen waves, found no imaginary mode at its own wavevectors."]}, "run_times": {"this_property": ["Drawing of randomly displaced supercells: 2 s on 4 vCPUs (AMD EPYC).", "r²SCAN+rVV10 single point, 182 runs: from 13 s (24 atoms, 32 k-points) to 1.8 min (40 atoms, 60 k-points) on 16 vCPUs (AMD EPYC), summing to 1.8 h.", "r²SCAN DFPT permittivity and Born charges with their ground state (8 atoms, 180 k-points, further k-points of its own for the field's response): 4.6 min on 16 vCPUs (AMD EPYC).", "phono3py and FourPhonon, phonon Boltzmann transport with three-phonon scattering and randomly sampled four-phonon processes, after a fit of force constants to given forces (8 atoms, 1,458 three-phonon q-points): 4.8 min on 16 vCPUs (Intel Xeon).", "Together these used 31 vCPU-hours."]}}